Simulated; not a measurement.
{"material": "perovskite BaSnO₃, as a (001) film at +3% biaxial strain", "wanted": "its permittivity, soft modes and gap, as a capacitor's dielectric", "series": ["perovskite BaMO₃, as a (001) film at +3% biaxial strain: M changes", "perovskite BaSnO₃, as a (001) film under biaxial strain: the strain changes", "perovskite ASnO₃, as a (001) film at +3% biaxial strain: A changes"], "method": "Plane-wave PAW DFT in VASP 6.6.1 (a patched build, r10), at 0 K and without spin, in a neutral periodic cell, Ba₄Sn₄O₁₂. It has a cutoff of 600 eV, mostly the GW potentials, a correction for Pulay stress, and 16 k-points, moved a quarter of a step off Γ. The learned potential PET-MAD searched for distortions from 34 shaken starts, in 2 orientations, and PBEsol relaxed its lowest minimum. Each functional relaxed the atoms and the lattice itself, and went on downhill wherever a vibration at Γ was unstable, alone or with a strain, whose stiffness was taken from the learned potential. So only distortions with this cell's period were tried. The film is a bulk cell with no surfaces, which can stretch and shear out of its plane. Its strain is counted from the stress-free cell's lattice in the same functional, made cubic at its own volume, and is positive in tension. Force constants are by central differences: along all 57 directions in PBEsol, and along the soft and polar ones (12 in r²SCAN+rVV10 and 12 in the LDA) in the others, with PBEsol's between the rest. Optical permittivities and Born charges are by perturbation theory, which VASP doesn't have for meta-GGAs. So each permittivity that is labelled r²SCAN+rVV10 has that functional's structure and forces, but PBEsol's optical part and Born charges on that structure. For fields of 1 MV/cm, the atoms are relaxed at fixed strain under the field's forces on their zero-field Born charges, with the symmetry that the field leaves. Gaps are on a finer mesh through Γ. A hybrid's is for the r²SCAN+rVV10 structure, as PBEsol's gap there plus the hybrid's change from it on a coarse mesh. The dielectric-dependent hybrid is PBE0 with its share of exact exchange set to 1 over PBEsol's mean optical permittivity there.", "definitions": "Permittivities are relative and at fixed strain, for one domain with classical ions at 0 K, and have no part from moving walls, hopping defects or carriers. a, b and c are the conventional axes of the ideal perovskite structure, as this cell deforms them. Where it shears them, values along a, b and c are along the three perpendicular directions that lie nearest to them. A mean is a third of the trace. A numerical range is for every force constant being 0.1 eV/Å² stiffer or softer, and a permittivity is given as over a value where a direction that carries a dipole is too flat to resolve. The permittivity between two fields is the change in electric displacement over the change in field, each applied to the relaxed cell. An axis's soft mode is the lowest transverse vibration that gives at least a tenth of the ions' permittivity along it, or else the one that gives most. Where several give about a tenth, a slight change in the forces can change which that is. Even with no strain, a film's plane can split equal vibrations, and so their share. A negative frequency is an imaginary one. A polar distortion is one that allows a polarisation which the ions on their ideal sites wouldn't, and may be only a dopant's off-centring. Shifts are from the nearest ideal sites, less the anions' mean shift. Their polarisation has no part from the electrons, and includes that of the atoms that move around a dopant or vacancy, which isn't ferroelectricity. Space groups hold within 0.012 Å, and coordinations are Hoppe's effective ones. A cell's framework is the bonds of the cations on Sn's sites, up to 1.3 times each one's mean length. The cell counts as its phase while it keeps most of the ideal framework's bonds, gains few others, and keeps roughly its shape, so it may be tilted, distorted, or rebuilt around a dopant.", "known_errors": ["Against measurements, where the first method is judged by marks that were set beforehand. In these checks alone, a cell with any polar distortion counts as having a 1/ε of 0, since none of the measured crystals is ferroelectric.", "1/ε of zirconates, hafnates, scandates and like perovskites at room temperature, in r²SCAN+rVV10, PBEsol and the LDA: 22 values are off by a mean 10%, 13% and 11%, or with signs −2.5%, −8% and −2.3% (mark 20%). That passes.", "1/ε between undoped oxides or their axes, in r²SCAN+rVV10, PBEsol and the LDA: 20 changes are off by 23%, 24% and 26% of their mean size (mark 50%); the sign is right in 20, 20 and 20 of 20 (mark 80%). That passes. Scored again afterwards, with each polar cell's own permittivity: 20 changes are off by 24%, 26% and 26% of their mean size; the sign is right in 20, 19 and 20 of 20.", "Anatase's soft mode under strain, with no measurement on strained rutile, in r²SCAN+rVV10, PBEsol and the LDA: 3 changes are off by 113%, 121% and 62% of their mean size (mark 50%); the sign is right in 3, 3 and 3 of 3 (mark 100%). That misses.", "The permittivity in a field has no check against measurements for such oxides.", "Undoped oxides' soft modes at room temperature, in r²SCAN+rVV10, PBEsol and the LDA: 11 values are off by a mean 17%, 27% and 15%, or with signs −14%, −27% and −9% (mark 15%). That misses.", "Lattice constants from rutile to RuO₂, IrO₂ and SnO₂, in r²SCAN+rVV10, PBEsol and the LDA: 6 changes are off by 10%, 17% and 16% of their mean size (mark 20%); the sign is right in 6, 6 and 6 of 6 (mark 100%). That passes.", "Undoped oxides' lattice constants at room temperature, in r²SCAN+rVV10, PBEsol and the LDA: 12 values are off by a mean 0.2%, 0.3% and 1.2%, or with signs −0.2%, −0.3% and −1.2% (mark 0.5%). That passes.", "Undoped oxides' optical permittivity, which for the first method is PBEsol's on its structure, in r²SCAN+rVV10, PBEsol and the LDA: 7 values are off by a mean 15%, 16% and 15%, or with signs 15%, 16% and 15% (mark 10%). That misses.", "Undoped oxides' gaps, mostly optical ones, in HSE06, the dielectric-dependent hybrid, r²SCAN+rVV10, PBEsol and the LDA: 18 values are off by a mean 8%, 6%, 29%, 42% and 40%, or with signs −2.6%, 3.0%, −29%, −42% and −40% (mark 10%); 11 changes are off by 38%, 20%, 38%, 48% and 43% of their mean size (mark 50%); the sign is right in 10, 11, 10, 9 and 10 of 11 (mark 80%). That passes.", "A ferroelectric cell's permittivity is that of one frozen domain. So a dopant or strain that makes it more polar can lower it here, and yet raise it at room temperature, by bringing the Curie point nearer. No such permittivity has a check against measurements.", "A finer k-mesh moved a soft mode's force constant by up to 0.1 eV/Å² in rutile, anatase and SrTiO₃, which is about 3% of a permittivity of 100, and 30% of one of 1,000. Equivalent axes can differ by as much. Four cases were repeated whole on finer meshes, which moved their gaps by under 1%.", "In the first 63 repeats in Quantum ESPRESSO, with other potentials, PBEsol's 1/ε differed by a median 3%. Soft crystals differed more: KTaO₃'s permittivity was about 330 here and 2,500 there, and BaO's 109 and 75.", "The learned potential slightly favours polar forms. Of the first 135 cells that were searched again from another seed, two ended lower, by 1 and 4 meV per formula unit. "], "doubts": ["Some of these results are doubtful; see the notes after them."], "static_permittivity_normal_to_the_film": {"r²SCAN+rVV10": 17.1, "PBEsol": 19.4, "LDA": 18.1}, "static_permittivity_along_a_b_c": {"r²SCAN+rVV10": [27.1, 27.1, 17.1], "PBEsol": [29.1, 27.4, 19.4], "LDA": [26.8, 25.4, 18.1]}, "mean_static_permittivity": {"r²SCAN+rVV10": 23.8, "PBEsol": 25.3, "LDA": 23.4}, "optical_permittivity_along_a_b_c": {"PBEsol on the r²SCAN+rVV10 structure": [5.43, 5.4, 5.27], "PBEsol": [5.42, 5.39, 5.28], "LDA": [5.13, 5.12, 5.01]}, "normal to the film": {"static_permittivity's_numerical_range": {"r²SCAN+rVV10": [16.9, 17.4], "PBEsol": [19.0, 19.8], "LDA": [17.8, 18.5]}, "permittivity_between_fields_of_±1_MV_per_cm": {"r²SCAN+rVV10": 17.1, "PBEsol": 19.4, "LDA": 18.2}, "polarisation_gained_in_each_field_uC_per_cm2": {"r²SCAN+rVV10": [1.42, 1.42], "PBEsol": [1.63, 1.63], "LDA": [1.52, 1.52]}, "energy_stored_in_each_field_J_per_cm3": {"r²SCAN+rVV10": [0.72, 0.72], "PBEsol": [0.8, 0.8], "LDA": [0.75, 0.75]}}, "soft_mode_along_a_b_c_per_cm": {"r²SCAN+rVV10": [119, 119, 122], "PBEsol": [114, 120, 113], "LDA": [120, 125, 119]}, "its_share_of_the_ions'_permittivity": {"r²SCAN+rVV10": [0.39, 0.39, 0.44], "PBEsol": [0.38, 0.34, 0.46], "LDA": [0.37, 0.34, 0.44]}, "the_cell's_lowest_and_highest_optical_vibration_per_cm": {"PBEsol": [27, 694]}, "gap_eV": {"r²SCAN+rVV10": 1.11, "PBEsol": 0.76, "LDA": 0.96, "HSE06": 2.09, "dielectric-dependent hybrid": 2.21}, "dielectric-dependent_hybrid's_share_of_exact_exchange": 0.186, "space_group": {"r²SCAN+rVV10": "Fmmm", "PBEsol": "Fmmm", "LDA": "Fmmm"}, "a_b_c_A": {"r²SCAN+rVV10": [4.245, 4.245, 4.051], "PBEsol": [4.246, 4.246, 4.044], "LDA": [4.208, 4.208, 4.008]}, "angles_deg": {"r²SCAN+rVV10": [90.0, 90.0, 90.0], "PBEsol": [90.0, 90.0, 90.0], "LDA": [90.0, 90.0, 90.0]}, "volume_per_formula_unit_A3": {"r²SCAN+rVV10": 72.99, "PBEsol": 72.92, "LDA": 70.97}, "mean_polar_shift_of_Sn_along_a_b_c_A": {"r²SCAN+rVV10": [0.0, 0.0, 0.0], "PBEsol": [0.0, 0.0, 0.0], "LDA": [0.0, 0.0, 0.0]}, "mean_angle_at_the_anions_that_join_octahedra_deg": {"r²SCAN+rVV10": 177.9, "PBEsol": 172.1, "LDA": 172.5}, "saddles_that_it_left": {"PBEsol": ["P4/mmm, with a vibration of 89i per cm, for a gain of 10.65 meV per formula unit"]}, "as_a_film": {"normal_along_a_b_c": [0.0, 0.0, 1.0], "mean_stress_in_the_plane_GPa": {"r²SCAN+rVV10": 8.6, "PBEsol": 7.5, "LDA": 8.3}, "energy_over_the_stress-free_cell_meV_per_formula_unit": {"r²SCAN+rVV10": 120.0, "PBEsol": 103.9, "LDA": 112.5}}, "what_explains_them_in_r²SCAN+rVV10": {"by_element": {"Ba": {"mean_bond_A": 2.952, "shortest_bond_A": 2.901, "coordination": 11.9, "largest_shift_A": 0.0, "mean_PBEsol_born_charge_along_a_b_c_e": [2.74, 2.75, 2.76]}, "Sn": {"mean_bond_A": 2.085, "shortest_bond_A": 2.027, "coordination": 5.9, "largest_shift_A": 0.0, "mean_PBEsol_born_charge_along_a_b_c_e": [4.53, 4.53, 4.41]}, "O": {"largest_shift_A": 0.06, "mean_PBEsol_born_charge_along_a_b_c_e": [-2.42, -2.43, -2.39]}}, "framework's_bonds": {"ideal": 24, "lost": 0, "new": 0}, "valence_edge": {"over_the_mean_potential_at_the_oxygen_cores_eV": 121.94, "elements'_shares": {"O": 0.99}}, "conduction_edge": {"over_the_mean_potential_at_the_oxygen_cores_eV": 123.05, "elements'_shares": {"Sn": 0.69, "O": 0.31}}}, "changes": {"from": "perovskite BaSnO₃, as a (001) film at 0% biaxial strain", "1000 over the static permittivity normal to the film": {"r²SCAN+rVV10": 3.8, "PBEsol": 5.4, "LDA": 6.3, "methods_agree_on_the_sign": "yes"}, "1000 over the mean static permittivity": {"r²SCAN+rVV10": -12.5, "PBEsol": -7.0, "LDA": -6.3, "methods_agree_on_the_sign": "yes"}, "the permittivity between fields of ±1 MV/cm normal to the film": {"r²SCAN+rVV10": -1.2, "PBEsol": -2.2, "LDA": -2.3, "methods_agree_on_the_sign": "yes"}, "the gap, in eV": {"r²SCAN+rVV10": -0.51, "PBEsol": -0.2, "LDA": -0.25, "HSE06": -0.54, "dielectric-dependent hybrid": -0.69, "methods_agree_on_the_sign": "yes"}}, "second_code": {"method": "PBEsol in Quantum ESPRESSO 7.5, with PseudoDojo's norm-conserving potentials at 100 Ry, on VASP's PBEsol structure and k-points. It has its own optical permittivity, Born charges and forces, with the ions free only along VASP's responses to fields. A negative inverse means that this structure is unstable there.", "1000_over_each_principal_static_permittivity": {"VASP": [34.3, 36.5, 51.6], "Quantum ESPRESSO": [35.6, 38.1, 53.4]}, "mean_optical_permittivity": {"VASP": 5.36, "Quantum ESPRESSO": 5.39}, "its_pressure_less_VASP's_GPa": 1.0}, "r²SCAN+rVV10_structure": {"cell_A": [[4.245, 4.245, 0.0], [4.245, -4.245, 0.0], [0.0, 0.0, -8.103]], "fractional_positions": {"Ba": "0.9995 0.0005 0.5000; 0.0005 0.9995 0.0000; 0.5005 0.4995 0.5000; 0.4995 0.5005 0.0000", "Sn": "0.0000 0.5000 0.7500; 0.0000 0.5000 0.2500; 0.5000 0.0000 0.7500; 0.5000 0.0000 0.2500", "O": "0.9927 0.4927 0.5000; 0.0073 0.5073 0.0000; 0.2500 0.2500 0.7500; 0.5073 0.0073 0.5000; 0.2500 0.2500 0.2500; 0.4927 0.9927 0.0000; 0.2500 0.7500 0.7435; 0.2500 0.7500 0.2565; 0.7500 0.2500 0.7565; 0.7500 0.7500 0.7500; 0.7500 0.2500 0.2435; 0.7500 0.7500 0.2500"}}, "notes_on_the_results": {"doubts": ["In r²SCAN+rVV10, PBEsol and the LDA a vibration is so flat that the space group, and the directions of any tilts or polarisation, aren't settled.", "In PBEsol and the LDA the gap is under 1 eV, where a functional's error in it weighs heavily on the permittivity."]}, "run_times": ["a search with the learned potential PET-MAD, 2 runs (20 atoms): 46 to 73 s each on 16 vCPUs (AMD EPYC).", "PBEsol permittivity and Born charges by perturbation theory in Quantum ESPRESSO (20 atoms): 2,272 s on 16 vCPUs (AMD EPYC).", "PBEsol forces on displaced atoms in Quantum ESPRESSO, 3 runs (20 atoms): 341 to 374 s each on 16 vCPUs (AMD EPYC)."]}